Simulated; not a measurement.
{"formula": "MnPS3", "space_group": "P2_1/c", "property": "orbital make-up of the electronic states", "method": {"name": "r²SCAN, with Löwdin's projections of the states", "program": "our DFT code", "known_error": "In our tests on 61 crystals, our DFT code and VASP agreed within 0.05 eV on a centre and 1 point on a share nine times in ten, but another choice of orbitals often changes a share by 10 to 60% of itself, and typically moves a centre by 0.1 eV, or by 0.3 for an early metal's d and 0.7 for a metal's p."}, "notes": ["Our DFT code projects the states on free atoms' orbitals, made orthogonal by Löwdin's method, and our own script averages over energy, so counts and shares are approximate.", "A shell's centre is the mean energy of the middle 80% of its filled states, over all its element's atoms, and its marks are the means around their 10% and 90% points. Its count includes its share of the bonds, so a formally empty shell has one too.", "Energies are from the valence-band top, and states are counted down to −12 eV, or −17 for P 3p and S 3p. A shell may have gaps between its marks, so its centre is a mean and needn't be a level. Weight in a distant band can pull a mark far out, and the centre too.", "The shares of the highest filled and the lowest empty state are means over any states that are degenerate with them. Those within 0.3 eV can differ, since a flatter band nearby can outweigh that state.", "The rest of the states lies in shells that aren't named, such as most elements' outer s, or in no orbital, as between the atoms. Most metals' empty p shells aren't projected on, so their neighbours' counts and shares take in part of that weight.", "The remaining notes are on the crystal's structure and ground state.", "r²SCAN can choose the wrong magnetic order, or give one to a crystal that really has none."], "caution": "The crystal's structure or ground state is in some doubt; see the notes after the results.", "structure": {"cell": {"a": 6.437, "b": 5.841, "c": 12.31, "beta": 115.16}, "sites": [["Mn", "4e", 0.1909, 0.0148, 0.1664], ["P", "4e", 0.3465, 0.5668, 0.4213], ["S", "4e", 0.1509, 0.2032, 0.8301], ["S", "4e", 0.1625, 0.746, 0.4912], ["S", "4e", 0.4891, 0.7374, 0.8342]], "relaxed_in": "r²SCAN", "starting_structure": "a calculated one from the Open Quantum Materials Database"}, "values": {"filled_shells": {"Mn 3d": {"electrons_per_atom": 5.3, "centre_eV": -2.61, "lower_mark_eV": -4.0, "upper_mark_eV": -0.7}, "P 3p": {"electrons_per_atom": 2.9, "centre_eV": null, "lower_mark_eV": null, "upper_mark_eV": -3.1}, "S 3p": {"electrons_per_atom": 4.7, "centre_eV": -3.01, "lower_mark_eV": -6.3, "upper_mark_eV": -0.8}}, "shares_within_0.3_eV_of_the_valence_band_top_percent": {"S 3p": 62, "Mn 3d": 32, "P 3p": 2, "the rest": 5}, "shares_within_0.3_eV_of_the_conduction_band_bottom_percent": {"Mn 3d": 52, "S 3p": 18, "P 3p": 8, "the rest": 22}, "shares_of_the_highest_filled_state_percent": {"S 3p": 63, "Mn 3d": 32, "P 3p": 1, "the rest": 5}, "shares_of_the_lowest_empty_state_percent": {"Mn 3d": 44, "S 3p": 22, "P 3p": 8, "the rest": 26}}, "ground_state": {"method": "r²SCAN", "program": "our DFT code", "energy_above_hull_meV_per_atom": 40, "magnetic_order": "antiferromagnetic"}, "notes_on_the_results": {"notes": ["Part of P 3p lies far down, among the s bands, which pull its lower mark down to −13.6 eV, and can pull its centre too, which comes out at −7.67 eV, so neither is given as a value.", "The remaining notes are on the crystal's structure and ground state.", "The crystal lies 40 meV per atom above another structure of this formula, one from the Materials Project in space group C2/m.", "Without a U, the gap in r²SCAN of a compound with moments on an open d shell can be several times too narrow."]}, "run_times": {"this_property": ["Our DFT code, r²SCAN single point with density of states (20 atoms, 60 k-points, 450-point k-mesh for the density of states, spin-polarised): 4.2 min on 16 vCPUs (Intel Xeon)."]}}